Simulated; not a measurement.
{"formula": "Zn2SnSiAs4", "space_group": "I-4", "property": "Mössbauer parameters", "of": {"nucleus": "119Sn"}, "method": {"name": "r²SCAN", "program": "dft", "known_error": "In our tests its isomer shifts missed 27 measured ones by 0.12 mm/s on average, and its splittings were typically a quarter off, and too large for tin(II)."}, "notes": ["The parameters are for atoms at rest. The splitting has the sign of eQVzz, for the excited nucleus's tabulated quadrupole moment Q of −132 mb (Stone, IAEA, INDC(NDS)-0833, 2021).", "The isomer shift is against CaSnO₃ or SnO₂, from the density at the nucleus by a straight line that is fitted to measured shifts. How well it ranks similar crystals hasn't been tested.", "Spin–orbit coupling is left out, which can move the gradients at and beside Sn. In our tests it moved some heavy elements' by next to nothing, and Bi's in Bi₂Se₃ by over half."], "values": {"sites": {"Sn": {"isomer_shift_mm_per_s": 1.81, "quadrupole_splitting_mm_per_s": 0.07, "Vzz_1e21_V_per_m2": -0.87, "asymmetry": 0, "Vzz_axis": "along c"}}}, "structure": {"cell": {"a": 5.731, "c": 11.359}, "sites": [["Zn", "2a", 0, 0, 0], ["Zn", "2c", 0, 0.5, 0.25], ["Sn", "2b", 0, 0, 0.5], ["Si", "2d", 0, 0.5, 0.75], ["As", "8g", 0.2298, 0.2454, 0.8672]], "relaxed_in": "r²SCAN", "starting_structure": "a calculated one from the Open Quantum Materials Database"}, "ground_state": {"method": "r²SCAN", "program": "dft", "energy_above_hull_meV_per_atom": 7, "magnetic_order": "none"}, "notes_on_the_results": {"notes": ["By Löwdin's projections, Sn's valence shell holds 1.31 s and 2.23 p electrons, of which the p orbital along the axis of Vzz holds 0.75 electrons, and the two across it 0.74 each on average. These counts move charge from anions to cations, so they compare only between sites with like neighbours, and to about 0.03 electron. So small an imbalance says little about the gradient. In a few test crystals an s electron was worth about +3.6 mm/s of shift, and a p electron −0.4.", "The remaining notes are on the crystal's structure and ground state.", "At its size, the gap in r²SCAN is typically 20 to 40% too narrow, by our tests, and can be under half the real one."]}, "run_times": {"this_property": ["r²SCAN single point with electric field gradients (8 atoms, 200 k-points): 26 s on 4 vCPUs (AMD EPYC).", "r²SCAN single point (8 atoms, 200 k-points): 33 s on 4 vCPUs (AMD EPYC).", "Together these used 3.9 vCPU-minutes."]}}